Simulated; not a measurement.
{"formula": "TaFeOsAl", "space_group": "F-43m", "property": "spin–orbit splittings at the band edges", "method": {"name": "r²SCAN with spin–orbit coupling", "program": "dft", "known_error": "In our tests on 11 semiconductors with no atom heavier than tellurium, r²SCAN's split-off energies were typically 5% under the measured ones (in Carrier and Wei, arXiv:cond-mat/0403409), while its gaps are usually too narrow, and its spin splittings have had only one test against measurement (Sakano et al., arXiv:1205.3005)."}, "notes": ["The bands, and so the gap, were made self-consistent with spin–orbit coupling, with no atom moved.", "Coordinates of k are in the reciprocal axes of the conventional cell.", "The remaining notes are on the crystal's structure and ground state.", "r²SCAN puts the magnetic metals Cr, Fe and Co too low in energy beside many of their compounds, so one that has been made can seem unstable, most of all where that element is among its competing phases.", "In an intermetallic compound, boride, carbide or silicide of a transition metal, the gap in r²SCAN can be too wide as well as too narrow."], "caution": "Some of these results are doubtful; see the notes after them.", "values": {"r²SCAN_gap_without_the_coupling_eV": 0.43, "r²SCAN_gap_with_the_coupling_eV": 0.43, "valence_top_at": "near k = (0.03, 0.03, 0)", "conduction_bottom_at": "X", "valence_split_off_energy_eV": 0.022, "valence_spin_splitting_meV": 11, "conduction_spin_splitting_meV": 0, "conduction_spin_splitting_coefficient_α_eV_Å": 0.09}, "structure": {"cell": {"a": 6.056}, "sites": [["Ta", "4a", 0, 0, 0], ["Fe", "4c", 0.25, 0.25, 0.25], ["Os", "4d", 0.75, 0.75, 0.75], ["Al", "4b", 0.5, 0.5, 0.5]], "relaxed_in": "r²SCAN", "starting_structure": "a calculated one from the Open Quantum Materials Database"}, "ground_state": {"method": "r²SCAN", "program": "dft", "energy_above_hull_meV_per_atom": 7, "magnetic_order": "none"}, "notes_on_the_results": {"notes": ["r²SCAN's gap with the coupling, 0.43 eV, is well under HSE06's with spin–orbit coupling, 1.14, which can make the spin splittings many times too large.", "Without the coupling, the valence edge at Γ is a threefold level. With it, the edge there is fourfold, counting spins, and a twofold level lies 22 meV lower, which is the split-off energy.", "Without the coupling, the conduction edge isn't a threefold level that lies clear of the other bands, so it gets no split-off energy.", "Spins at the valence edge: the band's two branches lie 11 meV apart. The edge lies 0.041 Å⁻¹ from Γ, where time reversal makes them meet, and 5.3 meV higher than the band there. At Γ the level is fourfold, or nearly, so no one linear coefficient describes it. In the directions that were tried, a step of 0.004 Å⁻¹ parts the two levels nearest the gap as an α of up to 0.14 eV Å would, which doesn't count.", "Spins at the conduction edge: the band's two branches lie within 1 meV of each other. Near X they part by 2αk, with a linear coefficient α of 0.09 eV Å across [1 0 0] and next to nothing along it. The spins turn the opposite way to k as k goes round the point, in Dresselhaus's pattern. Their component along any one axis makes up at most 50% of their squared length, with each direction of k weighted by its splitting squared. The points that are equivalent to it, or nearly, have other axes, and over them all the share is 33%. Rashba's pattern makes up 0% of the spins' squared length, with the same weights."]}, "run_times": {"this_property": ["r²SCAN+SOC single point with band energies (4 atoms, 7×7×7 k-mesh, with a search for the band edges over many further k-points): 7 s on 4 vCPUs (AMD EPYC)."]}}